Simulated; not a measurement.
{"series": "Capture at the levels of Si_Al–Zr_Al in wurtzite AlN", "what_changes": "the charge", "about": "These values are gathered from the members' own records, and the series may have further members that aren't given here. A pair of members is compared in the methods that have both. The methods disagree on it if two put it in opposite orders, each by more than any stated margin, and it's otherwise too close to tell if one is within that margin. Signs are counted likewise. A percentage is null where the mean size is within the margin. Agreement between methods doesn't show that they're right.", "quantities": [{"quantity": "the level above the valence band, in eV", "methods_and_checks": ["DFT, in supercells of 120 to 224 sites, with the screened hybrid HSE06, r²SCAN with 1/ε∞ of exact exchange (DD-r²SCAN), the middle-range hybrid HISS and plain r²SCAN. Each has its own band edges and its own curves, along the line between the two charges' minima. A small v is a vacancy. HSE06's levels passed their lab check, missing 55 measured ones, mostly in Si, Ge and GaN, by 0.13 eV on average (10% of the gap), while HISS's and r²SCAN's failed it. HSE06's differences within a host missed by 0.14 eV, nearly their own mean size, its only three in oxides were about 0.4 eV too shallow, and no gate oxide or silicon nitride was checked."], "members": [{"member": "(+2/+1)", "note": "Its own record has further notes.", "HSE06": 3.91, "DD-r²SCAN": 4.41, "HISS": 4.36, "r²SCAN": 3.39}, {"member": "(+1/0)", "HSE06": 4.71, "DD-r²SCAN": 5.25, "HISS": 5.3, "r²SCAN": 4.11}, {"member": "(-1/-2)", "HSE06": 5.32, "DD-r²SCAN": 5.95, "HISS": 5.95, "r²SCAN": 4.78}], "agreement": {"margin": 0.03, "all methods": {"on_each_member's_sign": {"agree": 3, "disagree": 0}, "on_each_pair's_order": {"agree": 3, "disagree": 0}}, "DD-r²SCAN against HSE06": {"on_each_member's_sign": {"agree": 3, "disagree": 0}, "on_each_pair's_order": {"agree": 3, "disagree": 0}, "mean_difference": 0.557, "mean_absolute_difference_as_percent_of_the_mean_size": 12.0, "mean_absolute_difference_in_changes_between_members_as_percent_of_their_mean_size": 9.2}, "HISS against HSE06": {"on_each_member's_sign": {"agree": 3, "disagree": 0}, "on_each_pair's_order": {"agree": 3, "disagree": 0}, "mean_difference": 0.557, "mean_absolute_difference_as_percent_of_the_mean_size": 12.0, "mean_absolute_difference_in_changes_between_members_as_percent_of_their_mean_size": 12.8}, "r²SCAN against HSE06": {"on_each_member's_sign": {"agree": 3, "disagree": 0}, "on_each_pair's_order": {"agree": 3, "disagree": 0}, "mean_difference": -0.553, "mean_absolute_difference_as_percent_of_the_mean_size": 11.9, "mean_absolute_difference_in_changes_between_members_as_percent_of_their_mean_size": 5.7}}}, {"quantity": "the mean of the two charges' relaxation energies, in eV", "methods_and_checks": ["DFT, in supercells of 120 to 224 sites, with the screened hybrid HSE06, r²SCAN with 1/ε∞ of exact exchange (DD-r²SCAN), the middle-range hybrid HISS and plain r²SCAN. Each has its own band edges and its own curves, along the line between the two charges' minima. A small v is a vacancy. These missed their lab check: 20 in HSE06, mostly in GaN, were too large by 0.17 eV on average (53% of their mean), as an offset and not a factor, though changes within a host were good to 28%."], "members": [{"member": "(+2/+1)", "note": "Its own record has further notes.", "HSE06": 0.76, "DD-r²SCAN": 0.81, "HISS": 0.83, "r²SCAN": 0.73}, {"member": "(+1/0)", "HSE06": 0.71, "DD-r²SCAN": 0.77, "HISS": 0.76, "r²SCAN": 0.72}, {"member": "(-1/-2)", "HSE06": 0.66, "DD-r²SCAN": 0.7, "HISS": 0.71, "r²SCAN": 0.65}], "agreement": {"margin": 0.03, "all methods": {"on_each_member's_sign": {"agree": 3, "disagree": 0}, "on_each_pair's_order": {"disagree": 0}}, "DD-r²SCAN against HSE06": {"on_each_member's_sign": {"agree": 3, "disagree": 0}, "on_each_pair's_order": {"agree": 3, "disagree": 0}, "mean_difference": 0.05, "mean_absolute_difference_as_percent_of_the_mean_size": 7.0, "mean_absolute_difference_in_changes_between_members_as_percent_of_their_mean_size": 20.0}, "HISS against HSE06": {"on_each_member's_sign": {"agree": 3, "disagree": 0}, "on_each_pair's_order": {"agree": 3, "disagree": 0}, "mean_difference": 0.0567, "mean_absolute_difference_as_percent_of_the_mean_size": 8.0, "mean_absolute_difference_in_changes_between_members_as_percent_of_their_mean_size": 20.0}, "r²SCAN against HSE06": {"on_each_member's_sign": {"agree": 3, "disagree": 0}, "on_each_pair's_order": {"disagree": 0}, "mean_difference": -0.01, "mean_absolute_difference_as_percent_of_the_mean_size": 2.3, "mean_absolute_difference_in_changes_between_members_as_percent_of_their_mean_size": 40.0}}}, {"quantity": "the classical barrier to capturing an electron, in eV, where the level is in the gap and the curves give one under 2.5", "methods_and_checks": ["DFT, in supercells of 120 to 224 sites, with the screened hybrid HSE06, r²SCAN with 1/ε∞ of exact exchange (DD-r²SCAN), the middle-range hybrid HISS and plain r²SCAN. Each has its own band edges and its own curves, along the line between the two charges' minima. A small v is a vacancy. These missed their lab check: half of 16 in HSE06 were 0.12 to 2.3 eV where the measured activation energy is under 0.09, so a high one doesn't show that the real capture is slow."], "members": [{"member": "(+2/+1)", "note": "Its own record has further notes. HSE06's, DD-r²SCAN's, HISS's and r²SCAN's rest on an extended curve."}, {"member": "(+1/0)", "note": "HSE06's and r²SCAN's rest on an extended curve.", "HSE06": 0.02, "r²SCAN": 0.01}, {"member": "(-1/-2)", "HSE06": 0.06, "DD-r²SCAN": 0.0, "HISS": 0.0}]}]}